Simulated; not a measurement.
{"formula": "Ag2CdGeS4", "space_group": "I-42m", "property": "lattice thermal conductivity", "of": {"temperature_K": 300}, "method": {"name": "the phonons' Boltzmann equation with three-phonon, four-phonon and isotope scattering, and wave-like tunnelling between branches, on forces from r²SCAN", "program": "The DFT code, phono3py 4.13 and FourPhonon 1.3, with our own scripts for the force constants", "known_error": "In our test of r²SCAN near 300 K on 7 crystals with such strongly damped phonons, it was typically a factor of 1.4 from the measured value, and mostly too low."}, "notes": ["The crystal is taken as perfectly ordered, and any mixing of its elements on one kind of site, as in a solid solution, would usually lower the conductivity, and greatly if their masses differ widely.", "The conductivity is a mean over directions, for the perfect lattice as it is at 0 K, whether or not that survives to this temperature.", "The force constants were fitted to the forces in 140 randomly displaced supercells, with Born charges found by perturbation theory with r²SCAN.", "The strongest bonds set the cubic forces' share, which says little of a loosely held atom.", "The carriers' medians are weighted by the heat that each mode carries, and that of the free path needn't be the product of the other two. These medians follow whichever modes still carry the heat, so more scattering can raise them.", "Branches are counted from the lowest at each wavevector.", "The phonons' mesh has 1,210 wavevectors, and a listed mode's share of the heat is that of all its equivalent wavevectors together. The modes nearest Γ also stand for the longer waves that the mesh misses, so their shares, and those of the lowest frequencies, depend on the mesh. The four-phonon rates are sampled at random, so the lifetime and share of a mode that is scattered mostly that way can be far off.", "Tunnelling between branches is in the conductivity, and is left out of the shares of the heat and of the medians. Tunnelling isn't calculated again for any figure in grains, with one isotope or without four-phonon scattering.", "The grains' walls are taken to scatter every phonon.", "Wavevectors q are in the reciprocal axes of the conventional cell.", "The remaining notes are on the crystal's structure and ground state.", "r²SCAN puts Cu's and Ag's filled d levels too high, so such a compound's gap is typically 0.6 to 1.1 eV too narrow, and can close."], "caution": "Some of these results are doubtful; see the notes after them.", "structure": {"cell": {"a": 5.608, "c": 11.711}, "sites": [["Ag", "4d", 0, 0.5, 0.25], ["Cd", "2a", 0, 0, 0], ["Ge", "2b", 0, 0, 0.5], ["S", "8i", 0.2248, 0.2248, 0.3847]], "relaxed_in": "r²SCAN", "starting_structure": "a calculated one from the Alexandria database"}, "values": {"conductivity_W_per_m_K": 0.64, "conductivity_by_axis_W_per_m_K": {"a": 0.72, "b": 0.72, "c": 0.48}, "isotopically_pure_conductivity_W_per_m_K": 0.65, "conductivity_in_100_nm_grains_W_per_m_K": 0.55, "lattice_thermal_diffusivity_mm2_per_s": 0.39, "isochoric_heat_capacity_MJ_per_m3_K": 1.66, "heat_carriers": {"median_free_path_nm": 7.9, "median_speed_km_per_s": 1.4, "median_lifetime_ps": 5.1, "percent_of_heat_capacity_that_carries_half_the_heat": 0.79}, "frequency_below_which_heat_is_carried_cm-1": {"50%": 29, "90%": 131}, "percent_of_heat_by_frequency_cm-1": {"0 to 25": 45, "25 to 50": 26, "50 to 75": 12, "75 to 100": 7, "100 to 125": 0, "125 to 150": 3, "150 to 175": 0, "175 to 200": 0, "200 to 225": 1, "225 to 250": 2, "over 250": 5}, "percent_of_heat_by_branch": {"1": 18, "2": 27, "3": 16, "4": 3, "5": 5, "6": 4, "7 to 24": 27}, "modes_that_carry_the_most_heat": [{"branch": 2, "at": "q = (1/11, 0, 0)", "equivalent_wavevectors": 4, "frequency_cm-1": 11, "speed_km_per_s": 2.0, "lifetime_ps": 55, "percent_of_heat": 6.2}, {"branch": 3, "at": "q = (1/11, 0, 0)", "equivalent_wavevectors": 4, "frequency_cm-1": 21, "speed_km_per_s": 3.6, "lifetime_ps": 12, "percent_of_heat": 4.4}, {"branch": 1, "at": "q = (1/11, 0, 1/5)", "equivalent_wavevectors": 8, "frequency_cm-1": 11, "speed_km_per_s": 1.3, "lifetime_ps": 45, "percent_of_heat": 3.8}, {"branch": 3, "at": "q = (0, 0, 1/5)", "equivalent_wavevectors": 2, "frequency_cm-1": 23, "speed_km_per_s": 3.9, "lifetime_ps": 16, "percent_of_heat": 3.6}, {"branch": 1, "at": "q = (1/11, 1/11, 0)", "equivalent_wavevectors": 4, "frequency_cm-1": 10, "speed_km_per_s": 1.3, "lifetime_ps": 70, "percent_of_heat": 2.7}, {"branch": 2, "at": "q = (2/11, 1/11, 1/5)", "equivalent_wavevectors": 16, "frequency_cm-1": 22, "speed_km_per_s": 1.8, "lifetime_ps": 11, "percent_of_heat": 2.5}, {"branch": 2, "at": "q = (1/11, 1/11, 0)", "equivalent_wavevectors": 4, "frequency_cm-1": 18, "speed_km_per_s": 2.2, "lifetime_ps": 21, "percent_of_heat": 2.5}, {"branch": 1, "at": "q = (1/11, 0, 0)", "equivalent_wavevectors": 4, "frequency_cm-1": 10, "speed_km_per_s": 1.6, "lifetime_ps": 35, "percent_of_heat": 2.4}], "heat_capacity_weighted_anharmonic_linewidth_percent_of_frequency": 5.6, "cubic_forces_at_classical_thermal_displacements_percent_of_harmonic": 22, "four_phonon_percent_of_heat_carrying_phonons_scattering": 35, "tunnelling_percent_of_conductivity": 22}, "ground_state": {"method": "r²SCAN", "program": "dft", "energy_above_hull_meV_per_atom": 15, "magnetic_order": "none"}, "notes_on_the_results": {"notes": ["The conductivity would be 52% higher without four-phonon scattering, and unchanged in the relaxation-time approximation.", "Our own correction for the longest sound waves, which phono3py's mesh samples poorly, gives 11% of the conductivity.", "At 300 K its phonons are strongly damped. Heat then also shifts their frequencies, which is left out, and can change the value by a third or more.", "A separate calculation of its harmonic spectrum, by frozen waves, found no imaginary mode at its own wavevectors.", "The remaining notes are on the crystal's structure and ground state.", "The crystal lies 15 meV per atom above another structure of this formula, one from the Materials Project in space group Pna2_1."]}, "run_times": {"this_property": ["Drawing of randomly displaced supercells: 2 s on 4 vCPUs (AMD EPYC).", "r²SCAN single point, 82 runs: from 11 s (24 atoms, 32 k-points) to 38 s (32 atoms, 12 k-points) on 16 vCPUs, summing to 26 min.", "r²SCAN single point, 62 runs: from 11 s (24 atoms, 9 k-points) to 80 s (40 atoms, 6 k-points) on 4 vCPUs, summing to 35 min.", "r²SCAN DFPT permittivity and Born charges with their ground state (8 atoms, 147 k-points, 600-point k-mesh for the field's response in a reduced basis): 3.5 min on 16 vCPUs (AMD EPYC).", "phono3py and FourPhonon, phonon Boltzmann transport with three-phonon scattering and randomly sampled four-phonon processes, after a fit of force constants to given forces (8 atoms, 1,210 three-phonon q-points): 2.8 min on 16 vCPUs (AMD EPYC).", "Together these used 11 vCPU-hours."]}}